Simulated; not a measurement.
{"formula": "Co2NiZnC", "space_group": "P4/mmm", "property": "Bader charges", "method": {"name": "r²SCAN, with Bader's analysis of the density", "program": "our DFT code", "known_error": "In our tests on over 100 crystals, our DFT code's and VASP's mean charges of an element differed by 0.01 e in the median, and by about 0.3 e at most, in perchlorates, where our DFT code's match a calculation with all the electrons."}, "notes": ["A Bader charge is not an oxidation state: in a salt it's usually smaller, and in an alloy it also counts how the atoms share the space.", "Our own script averages the atoms' charges, and gives any maximum of the density on a bond between two like atoms of a non-metal or metalloid to those atoms.", "Electrons between the atoms, as in an electride, count as an atom's unless the density has a maximum there.", "The remaining notes are on the crystal's structure and ground state.", "r²SCAN puts the magnetic metals Cr, Fe and Co too low in energy beside many of their compounds, so one that has been made can seem unstable, most of all where that element is among its competing phases.", "r²SCAN can give a metal moments that are too large, or that the real one lacks, and can choose the wrong order."], "structure": {"cell": {"a": 3.743, "c": 3.739}, "sites": [["Co", "2e", 0, 0.5, 0.5], ["Ni", "1a", 0, 0, 0], ["Zn", "1c", 0.5, 0.5, 0], ["C", "1b", 0, 0, 0.5]], "relaxed_in": "r²SCAN", "starting_structure": "a calculated one from the Alexandria database"}, "values": {"mean_charges_e": {"Co": 0.35, "Ni": 0.18, "Zn": 0.3, "C": -1.17}, "mean_basin_volumes_Å3": {"Co": 10.7, "Ni": 10.8, "Zn": 12.1, "C": 8.0}}, "ground_state": {"method": "r²SCAN", "program": "our DFT code", "energy_above_hull_meV_per_atom": 136, "magnetic_order": "antiferromagnetic"}, "run_times": {"this_property": ["Our DFT code, r²SCAN single point with Bader charges (5 atoms, 1,694 k-points, spin-polarised): 42 s on 4 vCPUs (AMD EPYC)."]}}